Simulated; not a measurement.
{"material": "Ga0.75Sc0.25N with In on 16.7% of the cation sites, stress-free", "series": ["Wurtzites with 8 In on cation sites, in a cell of 48 formula units, stress-free: the host changes", "Ga0.75Sc0.25N with 8 X on cation sites, in a cell of 48 formula units, stress-free: the element X changes", "Ga0.75Sc0.25N with n In on cation sites, in a cell of 48 formula units, stress-free: the number n changes"], "method": "Plane-wave PAW DFT in our DFT code, with static nuclei, in a neutral periodic cell of 48 formula units, Ga28Sc12In8N48. Structures were searched with the learned potential PET-MAD, which also proposed the steps, and relaxed on r²SCAN+rVV10's forces at the k-point (¼, ¼, ¼). Values in r²SCAN, PBEsol and LDA are each relaxed again in that functional, on its own lattice, and HSE06's are single points on the r²SCAN+rVV10 structures. Energies, gaps and charges are taken on four k-points that include Γ, after a search for lower electronic states, which also tries spin in the main method, and in the others if the gap is narrow. A gap is between the last filled and the first empty level there, a defect's included. The smooth cutoff is centred at 570 eV, or 510 eV in HSE06. The cell's size and c/a are free, and it keeps its hexagonal shape. The cations are in one fixed quasi-random arrangement. Coordinations are Hoppe's effective ones, with their weighted bond lengths. The dopants' and vacancies' sites aren't searched again in the reversed state, so it can differ in energy. Uniform reversal is a climbing elastic band on which the columns of atoms along c are held in step. The atoms are otherwise free. A barrier is its top over the starting state. That top wasn't tested for a second unstable direction, so a lower way may lie beside it. The polarisation is half the charge that a reversal moves along c, by Berry phases. Those phases, and the images' and the reversed state's energies, are at (¼, ¼, ¼). The steepest slope is the field along c at which the band's own path would run downhill throughout. Nothing is relaxed in a field, so it only estimates the intrinsic coercive field. Real films switch by nuclei and moving walls, at lower fields. The free path holds no atoms, and its barrier depends on the cell's size. It was searched with PET-MAD, on which its way between the saddles rests. The other methods have only the saddle that is highest in the main one.", "known_errors": ["The checks against measurements give mean differences, for r²SCAN+rVV10 unless another method is named. Our marks were set beforehand. A value's is in brackets, and changes between compositions or stresses have to be within 50% of their size, with 80% going the right way.", "The polarisation, against the remanent one of AlScN, AlBN, AlYN, AlGdN, GaScN and ZnMgO films: 7% off on 15 values (mark 10%); the changes are 37% off; 6 of 6 go the right way. This met our marks.", "The steepest slope of a uniform reversal's energy against its polarisation, in stress-free cells, against alloy films' coercive fields: 4.0 times as large on 9 values (mark 50%). This missed our marks. In clamped AlScN it's 6 times. Films switch by nuclei and moving walls.", "That slope's relative changes, against those of coercive fields: the changes are 39% off; 12 of 14 go the right way. This met our marks.", "Barriers have no measured values. Other dopants weren't checked, nor the effects of vacancies.", "VASP's r²SCAN+rVV10 differs by 1% on 6 barriers (of 228 meV per formula unit on average).", "In undoped crystals, on 24 barriers (of 409 meV per formula unit on average), the differences from the RPA are 3% for r²SCAN+rVV10, 4% for r²SCAN, 8% for PBEsol, 4% for LDA and 2% for HSE06.", "The free path is searched twice, the second time harder, and the lower sound one is kept. ", "Our DFT code warns that the Berry phases' mesh is coarse, but 2×2×4 k-points changed 7 polarisations by 0.2% at most.", "Another quasi-random arrangement of the dopants changed 12 uniform barriers by 4% on average, and 19 meV per formula unit at most."], "starting_state": {"r²SCAN+rVV10": {"a_A": 3.324, "c_A": 5.288, "c_over_a": 1.591, "mean_u": 0.3832, "least_and_most_buckling_of_a_column_A": [0.49, 0.71], "volume_per_cation_site_A3": 25.29, "by_element": {"Ga": {"coordination": 4.0, "bond_A": 1.962, "bader_charge_e": 1.64}, "In": {"coordination": 4.0, "bond_A": 2.132, "bader_charge_e": 1.55}, "Sc": {"coordination": 4.0, "bond_A": 2.084, "bader_charge_e": 1.9}, "N": {"coordination": 3.8, "bond_A": 2.007, "bader_charge_e": -1.69}}}, "gap_eV": {"r²SCAN+rVV10": 2.28, "HSE06": 3.07}}, "uniform_reversal": {"by the layered hexagonal structure": {"motion": "Each buckled layer flattens, and buckles the other way.", "barrier_meV_per_formula_unit": {"r²SCAN+rVV10": 242.9, "r²SCAN": 253.8, "PBEsol": 227.6, "LDA": 230.8, "HSE06": 255.4}, "polarisation_uC_per_cm2": {"r²SCAN+rVV10": 117.4, "r²SCAN": 117.1, "PBEsol": 117.7, "LDA": 119.9}, "steepest_slope_as_a_field_there_and_back_MV_per_cm": {"r²SCAN+rVV10": [22.7, 23.1], "r²SCAN": [24.1, 24.4], "PBEsol": [21.4, 22.0], "LDA": [21.7, 22.3]}, "reversed_state's_energy_meV_per_formula_unit": {"r²SCAN+rVV10": 1.7, "r²SCAN": 1.5, "PBEsol": 1.2, "LDA": 1.4}, "r²SCAN+rVV10": {"anions'_mean_travel_against_the_cations_A": 1.238, "effective_charge_of_an_anion_over_that_travel_e": -2.99, "images": {"charge_switched_uC_per_cm2": [0.0, 6.8, 16.5, 30.3, 51.1, 81.2, 118.7, 155.5, 184.9, 205.2, 218.8, 228.3, 234.8], "energy_meV_per_formula_unit": [0.0, 11.2, 43.5, 92.4, 153.4, 214.6, 242.9, 215.3, 155.3, 94.6, 45.7, 13.2, 1.7], "largest_force_left_eV_per_A": 0.04}}, "top": {"r²SCAN+rVV10": {"a_A": 3.482, "c_A": 4.635, "c_over_a": 1.331, "mean_u": 0.5012, "least_and_most_buckling_of_a_column_A": [-0.01, 0.0], "volume_per_cation_site_A3": 24.33, "by_element": {"Ga": {"coordination": 3.8, "bond_A": 1.99, "bader_charge_e": 1.67}, "In": {"coordination": 4.5, "bond_A": 2.174, "bader_charge_e": 1.62}, "Sc": {"coordination": 4.6, "bond_A": 2.129, "bader_charge_e": 1.9}, "N": {"coordination": 4.0, "bond_A": 2.048, "bader_charge_e": -1.72}}}, "gap_eV": {"r²SCAN+rVV10": 1.66, "HSE06": 2.4}}}}, "lowest_free_path_found": {"search": "PET-MAD relaxed 10 paths, towards 1 reversed state. The one that was kept, by its r²SCAN+rVV10 top, began as the route by the layered hexagonal structure, taken by single columns. It has 19 high summits in PET-MAD, of which r²SCAN+rVV10 refined 2.", "barrier_meV_per_formula_unit": {"r²SCAN+rVV10": 91.7, "r²SCAN": 86.9, "PBEsol": 85.4, "LDA": 90.7, "HSE06": 84.7}, "r²SCAN+rVV10": {"barrier_eV_per_cell": 4.4, "barrier_over_the_lowest_uniform_one": 0.38, "columns_at_the_top": {"under a fifth of the way": 17, "on their way": 1, "over four fifths of the way": 6}}, "top": {"r²SCAN+rVV10": {"a_A": 3.343, "c_A": 5.326, "c_over_a": 1.593, "mean_u": 0.4436, "least_and_most_buckling_of_a_column_A": [-0.69, 0.73], "volume_per_cation_site_A3": 25.77, "by_element": {"Ga": {"coordination": 3.9, "bond_A": 1.955, "bader_charge_e": 1.65}, "In": {"coordination": 3.9, "bond_A": 2.13, "bader_charge_e": 1.56}, "Sc": {"coordination": 4.0, "bond_A": 2.087, "bader_charge_e": 1.9}, "N": {"coordination": 3.8, "bond_A": 2.003, "bader_charge_e": -1.69}}}, "gap_eV": {"r²SCAN+rVV10": 2.0, "HSE06": 2.77}}}, "changes": {"from": "GaN with Sc on 25% of the cation sites, stress-free", "the barrier to uniform reversal by the layered hexagonal structure, in meV per formula unit": {"r²SCAN+rVV10": -25.3, "r²SCAN": -25.0, "PBEsol": -20.7, "LDA": -21.3, "HSE06": -20.7, "methods_agree_on_the_sign": "yes"}, "the barrier on the lowest free path found, in meV per formula unit": {"r²SCAN+rVV10": -3.7, "r²SCAN": -3.8, "PBEsol": -3.3, "LDA": -3.7, "HSE06": -3.4, "methods_agree_on_the_sign": "yes"}, "the polarisation that reverses by the layered hexagonal structure, in μC/cm²": {"r²SCAN+rVV10": -4.0, "r²SCAN": -4.0, "PBEsol": -3.8, "LDA": -3.8, "methods_agree_on_the_sign": "yes"}}, "r²SCAN+rVV10_structure_at_the_top_by_the_layered_hexagonal_structure": {"cell_A": [[10.445, 0.0, 0.0], [0.0, 12.061, 0.0], [0.0, 0.0, 9.27]], "fractional_positions": {"Ga": "0.9991 0.0036 0.9725; 0.1628 0.2493 0.9704; 0.0007 0.1617 0.2192; 0.1713 0.4117 0.2184; 0.9992 0.9991 0.4687; 0.9948 0.1602 0.7213; 0.0012 0.4980 0.9764; 0.1631 0.9233 0.2171; 0.9993 0.5000 0.4648; 0.1659 0.7543 0.4701; 0.0000 0.6728 0.7231; 0.1606 0.9189 0.7232; 0.3343 0.1681 0.2179; 0.4949 0.4098 0.2223; 0.5073 0.2499 0.4726; 0.3318 0.5010 0.9686; 0.4980 0.7513 0.9728; 0.4987 0.9206 0.2133; 0.4960 0.7507 0.4674; 0.4990 0.9200 0.7279; 0.8419 0.2452 0.9781; 0.6684 0.1650 0.2140; 0.8325 0.2455 0.4630; 0.6723 0.1630 0.7292; 0.8347 0.7540 0.9739; 0.8369 0.9228 0.2189; 0.6653 0.4943 0.4656; 0.8393 0.9214 0.7238", "In": "0.1633 0.2459 0.4690; 0.1626 0.4184 0.7219; 0.0034 0.6684 0.2195; 0.6657 0.0033 0.4706; 0.8387 0.4098 0.7190; 0.6675 0.5000 0.9741; 0.8349 0.7507 0.4698; 0.6689 0.6739 0.7207", "Sc": "0.1588 0.7538 0.9692; 0.3271 0.9999 0.9724; 0.5023 0.2495 0.9750; 0.3324 0.9954 0.4685; 0.3332 0.1665 0.7215; 0.5036 0.4131 0.7183; 0.3343 0.6691 0.2183; 0.3322 0.4990 0.4677; 0.3322 0.6735 0.7192; 0.6725 0.9967 0.9726; 0.8353 0.4088 0.2220; 0.6622 0.6705 0.2203", "N": "0.0010 0.0008 0.2170; 0.1685 0.2464 0.2156; 0.9890 0.1579 0.4623; 0.1565 0.4207 0.4658; 0.0003 0.0017 0.7253; 0.1514 0.2417 0.7258; 0.0015 0.1662 0.9797; 0.1680 0.4173 0.9747; 0.0107 0.4913 0.2171; 0.1736 0.7653 0.2141; 0.0126 0.6611 0.4708; 0.1553 0.9142 0.4716; 0.9975 0.5159 0.7251; 0.1574 0.7577 0.7270; 0.9883 0.6610 0.9728; 0.1551 0.9237 0.9700; 0.3309 0.0045 0.2206; 0.4994 0.2460 0.2169; 0.3485 0.1684 0.4761; 0.5068 0.4095 0.4734; 0.3304 0.9933 0.7215; 0.5137 0.2407 0.7311; 0.3247 0.1714 0.9643; 0.4865 0.4181 0.9686; 0.3341 0.4910 0.2274; 0.4975 0.7619 0.2186; 0.3297 0.6755 0.4691; 0.4979 0.9077 0.4677; 0.3377 0.5040 0.7111; 0.4975 0.7636 0.7229; 0.3361 0.6634 0.9709; 0.4978 0.9107 0.9747; 0.6662 0.0006 0.2164; 0.8354 0.2380 0.2252; 0.6672 0.1774 0.4648; 0.8351 0.4156 0.4653; 0.6680 0.9990 0.7280; 0.8349 0.2343 0.7169; 0.6817 0.1695 0.9792; 0.8462 0.4065 0.9762; 0.6554 0.4918 0.2230; 0.8297 0.7632 0.2191; 0.6534 0.6589 0.4654; 0.8424 0.9235 0.4720; 0.6684 0.5008 0.7180; 0.8458 0.7611 0.7249; 0.6670 0.6794 0.9761; 0.8445 0.9144 0.9719"}}, "run_times": ["one route's r²SCAN+rVV10 relaxations and elastic bands in our DFT code, with starts and steps from PET-MAD (96 atoms): 1,073 s on 8 vCPUs (Intel Xeon).", "a search for paths with PET-MAD, and its r²SCAN+rVV10 saddles in our DFT code, 2 runs (96 atoms): 2,891 to 4,310 s each on 16 vCPUs (Intel Xeon, Intel Xeon 6975P-C).", "r²SCAN+rVV10 single points in our DFT code, with a search for lower electronic states and Bader charges (96 atoms): 578 s on 16 vCPUs (Intel Xeon).", "the phases, bands and saddle relaxed again in r²SCAN, in our DFT code, with steps from PET-MAD (96 atoms): 1,690 s on 8 vCPUs (Intel Xeon).", "r²SCAN single points in our DFT code, with a search for lower electronic states (96 atoms): 956 s on 8 vCPUs (Intel Xeon).", "the phases, bands and saddle relaxed again in PBEsol, in our DFT code, with steps from PET-MAD (96 atoms): 1,036 s on 8 vCPUs (Intel Xeon).", "PBEsol single points in our DFT code, with a search for lower electronic states (96 atoms): 308 s on 16 vCPUs (Intel Xeon).", "the phases, bands and saddle relaxed again in LDA, in our DFT code, with steps from PET-MAD (96 atoms): 489 s on 8 vCPUs (Intel Xeon).", "LDA single points in our DFT code, with a search for lower electronic states (96 atoms): 178 s on 16 vCPUs (Intel Xeon).", "HSE06 single points in our DFT code, with a search for lower electronic states (96 atoms): 1,448 s on 16 vCPUs (Intel Xeon).", "r²SCAN+rVV10 single points in our DFT code, with a search for lower electronic states and Berry phases (96 atoms): 261 s on 16 vCPUs (AMD EPYC).", "r²SCAN single points in our DFT code, with a search for lower electronic states and Berry phases (96 atoms): 775 s on 8 vCPUs (Intel Xeon).", "PBEsol single points in our DFT code, with a search for lower electronic states and Berry phases (96 atoms): 192 s on 16 vCPUs (AMD EPYC).", "LDA single points in our DFT code, with a search for lower electronic states and Berry phases (96 atoms): 65 s on 16 vCPUs (AMD EPYC)."]}